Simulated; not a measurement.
{"material": "amorphous SiO₂/largely crystalline HfO₂ with an oxide layer of 75% Nd and 25% Sm", "family": "dipole layers between amorphous silica and largely crystalline hafnia", "design": {"dopant": "Sm", "codopant": "Nd", "share": 75}, "added_cations_1e14_per_cm2": {"Nd": 5.44, "Sm": 1.81}, "method": "Learned potentials made this structure. NEP89 quenched the two films, and PET-MAD relaxed them, and then, with every mass set to 25 u, melted the middle of the stack at 5000 K, held it at 3200 K for 4.5 ps, cooled it to 1400 K in 9 ps and then to 100 K, and relaxed it. r²SCAN in our DFT code at 500 eV (PAW, Γ point, dipole correction) then relaxed it for up to 12 steps, towards 0.12 eV/Å. Atoms tagged 0 stayed where the potentials put them, and those tagged 2 moved as one body. The undoped stacks' and crystalline oxides' values were calculated beforehand in our DFT code, with the same PAW files. A threshold shift is the vacuum step of a blank, which is the same stack with a layer of HfO₂, less this stack's. The learned potential is poor for open 4f shells, so it melted La in place of Nd, and only the DFT relaxation tells the two apart. There Nd is trivalent, with its 4f electrons held in the core, so their levels are left out of the gap. The learned potential is poor for open 4f shells, so it melted Y in place of Sm, and only the DFT relaxation tells the two apart. There Sm is trivalent, with its 4f electrons held in the core, so their levels are left out of the gap.", "check_against_measurements": "This method missed its check: for six elements, differences between mean shifts were 0.32 V off, where 0.25 was allowed and predicting no change gives 0.44. That supports a large change's direction, and not its size. The other quantities are unchecked. No measured shift was compared for Nd. No measured shift was compared for Sm.", "limits": "There is no silicon channel, gate metal or fixed charge, and the layer was put at the interface by hand. The potentials have no explicit long-range electrostatics. PET-MAD's energies favour large dipoles more than r²SCAN's do, so it probably exaggerates differences between layers. The slab's free faces can set its gap. The melt's height is fixed by an assumed volume for each oxide, which the added thickness mostly repeats.", "note": "This is one small glass. Its step scatters from glass to glass by 0.6 to 1.2 V, depending on the layer, so only the mean of many is a prediction. A state's shares are as our DFT code divides it among the atoms, and another division would give other shares.", "caution": "Some of these results are doubtful; see the notes after them.", "zero_of_the_shifts": "The blank only adds HfO₂ to HfO₂, which should shift nothing, yet its vacuum step lies 0.26 ± 0.05 V from that of the stack with no layer, for an unknown cause. So the zero of these shifts is unsure by about that much, and those from the blank were mostly more negative than the measured ones.", "threshold_shift_of_all_cells_V": {"mean": -0.48, "standard_error": 0.07, "cells": 128, "mean_from_the_stack_with_no_layer": -0.215}, "r2SCAN": {"vacuum_step_hafnia_less_silica_eV": -0.759, "slab_gap_eV": 4.295, "highest_filled_state_shares": {"O": 0.95, "Si": 0.0, "Hf": 0.05, "Nd": 0.0, "Sm": 0.0}, "lowest_empty_state_shares": {"O": 0.53, "Si": 0.03, "Hf": 0.06, "Nd": 0.32, "Sm": 0.06}, "threshold_shift_V": -1.063, "largest_force_left_eV_per_angstrom": 0.096, "dopants": {"Nd": {"effective_coordination_number": 5.05, "oxygen_bond_angstrom": 2.371, "share_of_its_oxygens_on_Si": 0.56, "share_of_its_oxygens_on_Hf": 0.4}, "Sm": {"effective_coordination_number": 5.64, "oxygen_bond_angstrom": 2.314, "share_of_its_oxygens_on_Si": 0.27, "share_of_its_oxygens_on_Hf": 0.64}}, "Si_O_Si_bridges": 41, "oxygens_on_one_Si": 14, "O_O_bonds": 0}, "structure_from_the_learned_potentials": {"cell_angstrom": [10.5, 10.5, 29.0], "elements": "O O Si O O O O O O Si Si Si Si O O Si O Si O O O Si Si O O Si O O Si O O O O Si O Si Si O O Si O O O O O O O O Si O O O Si O O O O Si Si Si Si O Si Si O O O O O Si O O Hf O O Hf O Hf Hf O O O Hf Hf O O Hf O Hf O Hf O O O Hf O Hf O O O O O Hf O O O O O O O O O O O O O O O O Hf O O Hf Hf O O O Hf O O Hf Hf O O O Hf O O Hf Hf O Hf Hf Hf Nd Nd O O O O Nd Nd O Nd O Sm O O O O Sm O O Nd", "tags": "11001001010010001110111011101010100111100110100101100101011000010011101021212121212121112222221211111221222211121111211111121122221122221221212211111111111111111111", "positions_angstrom": [[10.246, 2.808, 12.794], [4.494, 8.332, 9.748], [0.344, 5.976, 6.026], [9.718, 9.804, 5.215], [5.487, 2.062, 9.887], [4.152, 6.838, 7.713], [7.251, 0.693, 5.099], [8.046, 6.086, 8.825], [0.529, 8.757, 7.334], [6.016, 0.795, 10.665], [0.458, 9.596, 8.706], [3.5, 6.407, 6.286], [6.132, 8.56, 13.662], [6.832, 5.11, 6.576], [0.654, 3.058, 7.758], [5.507, 4.121, 6.445], [6.879, 10.368, 9.598], [0.934, 7.731, 10.748], [3.868, 5.541, 12.711], [6.113, 8.684, 7.719], [2.948, 2.258, 8.822], [4.365, 3.022, 9.244], [8.939, 7.258, 9.626], [4.323, 5.068, 5.829], [2.043, 6.634, 11.203], [2.897, 6.836, 12.548], [2.678, 3.171, 16.336], [5.189, 3.599, 7.953], [1.303, 2.079, 8.852], [5.562, 2.706, 5.573], [4.913, 3.211, 13.08], [8.28, 10.356, 7.302], [7.028, 0.971, 11.889], [6.818, 10.139, 7.986], [4.544, 0.043, 5.183], [1.096, 2.381, 11.962], [1.088, 3.378, 16.156], [4.666, 0.004, 11.149], [9.475, 8.988, 9.311], [5.759, 1.071, 5.736], [3.595, 9.379, 7.333], [6.023, 8.443, 12.022], [4.071, 4.035, 10.496], [9.48, 6.137, 6.956], [1.422, 0.874, 12.381], [8.721, 3.647, 7.307], [3.735, 7.748, 5.324], [1.524, 8.941, 9.752], [0.486, 8.895, 5.699], [0.79, 2.408, 10.348], [10.454, 6.734, 9.887], [1.92, 6.02, 6.504], [4.563, 8.34, 8.137], [7.72, 8.674, 13.979], [1.916, 9.595, 5.255], [2.318, 3.399, 12.32], [0.292, 7.362, 5.13], [4.677, 8.894, 11.231], [3.845, 3.964, 12.135], [8.717, 0.44, 5.831], [3.476, 9.358, 5.705], [0.119, 4.393, 5.548], [10.071, 3.192, 6.542], [9.623, 2.248, 14.21], [9.642, 1.796, 5.829], [0.574, 0.648, 8.33], [3.524, 8.361, 12.243], [0.343, 8.543, 12.022], [4.972, 2.755, 17.862], [8.234, 5.179, 7.444], [8.152, 7.592, 10.948], [5.866, 0.78, 7.332], [6.568, 5.849, 22.374], [6.54, 5.523, 20.202], [4.819, 6.962, 22.083], [6.583, 6.748, 18.573], [6.566, 4.476, 23.846], [4.696, 4.034, 19.644], [1.32, 3.185, 23.474], [4.938, 8.042, 18.229], [3.07, 4.476, 23.845], [6.612, 0.338, 20.05], [8.319, 8.436, 23.47], [3.162, 1.622, 17.684], [1.321, 9.691, 21.887], [4.715, 0.243, 18.235], [8.184, 4.065, 19.846], [0.48, 3.245, 17.696], [3.067, 5.849, 22.372], [3.068, 9.726, 23.846], [10.069, 0.602, 22.37], [10.068, 4.479, 23.847], [3.069, 2.035, 23.901], [6.569, 7.285, 23.899], [1.394, 9.63, 19.733], [1.32, 4.44, 21.89], [10.068, 6.953, 18.654], [8.433, 5.503, 18.472], [1.291, 8.182, 18.13], [6.559, 0.71, 16.331], [3.11, 0.395, 16.044], [8.317, 4.44, 21.891], [8.319, 3.185, 23.474], [10.079, 0.395, 20.245], [10.069, 2.037, 23.898], [3.068, 7.285, 23.897], [4.819, 1.714, 22.084], [10.069, 7.288, 23.898], [10.022, 3.064, 20.039], [9.649, 6.844, 16.565], [6.571, 8.277, 20.086], [8.317, 9.69, 21.886], [1.305, 0.681, 18.282], [3.262, 6.937, 16.506], [6.468, 2.991, 19.894], [3.082, 0.28, 20.274], [8.318, 6.965, 22.082], [3.028, 5.496, 20.215], [6.737, 5.895, 16.546], [6.567, 1.504, 18.239], [3.067, 8.311, 19.97], [8.243, 2.824, 18.034], [9.994, 1.631, 18.609], [6.568, 0.6, 22.374], [0.411, 8.985, 15.254], [2.872, 3.048, 19.358], [10.068, 9.728, 23.84], [1.32, 8.436, 23.47], [4.818, 9.687, 21.889], [1.32, 1.717, 22.083], [8.268, 9.441, 19.787], [1.246, 4.274, 19.718], [4.82, 4.438, 21.888], [6.569, 2.035, 23.9], [6.569, 9.726, 23.845], [4.819, 8.433, 23.472], [10.169, 5.644, 20.268], [8.318, 1.716, 22.082], [3.068, 0.6, 22.374], [3.062, 6.862, 18.575], [1.318, 6.965, 22.082], [4.807, 9.458, 19.834], [10.068, 5.851, 22.374], [4.82, 3.184, 23.472], [4.724, 9.396, 16.249], [4.742, 5.476, 15.618], [0.524, 4.752, 15.539], [8.954, 0.768, 14.075], [2.151, 7.166, 13.91], [5.38, 7.46, 14.568], [8.858, 9.279, 15.983], [1.884, 9.796, 13.8], [0.359, 2.144, 15.315], [6.477, 1.63, 14.095], [8.199, 8.089, 18.198], [1.167, 6.921, 15.822], [1.309, 5.703, 18.251], [8.549, 0.225, 18.138], [5.401, 9.986, 14.038], [4.727, 5.495, 18.263], [8.697, 4.842, 16.367], [8.428, 3.238, 14.752], [10.067, 8.426, 20.006], [8.69, 9.543, 11.849]]}, "structure_after_r2SCAN": {"cell_angstrom": [10.5, 10.5, 29.0], "elements": "O O Si O O O O O O Si Si Si Si O O Si O Si O O O Si Si O O Si O O Si O O O O Si O Si Si O O Si O O O O O O O O Si O O O Si O O O O Si Si Si Si O Si Si O O O O O Si O O Hf O O Hf O Hf Hf O O O Hf Hf O O Hf O Hf O Hf O O O Hf O Hf O O O O O Hf O O O O O O O O O O O O O O O O Hf O O Hf Hf O O O Hf O O Hf Hf O O O Hf O O Hf Hf O Hf Hf Hf Nd Nd O O O O Nd Nd O Nd O Sm O O O O Sm O O Nd", "tags": "11001001010010001110111011101010100111100110100101100101011000010011101021212121212121112222221211111221222211121111211111121122221122221221212211111111111111111111", "positions_angstrom": [[10.176, 2.646, 12.719], [4.437, 8.347, 9.724], [0.344, 5.976, 6.026], [9.718, 9.804, 5.215], [5.531, 2.066, 9.852], [4.152, 6.838, 7.713], [7.251, 0.693, 5.099], [8.036, 6.085, 8.812], [0.529, 8.757, 7.334], [6.035, 0.789, 10.63], [0.458, 9.596, 8.706], [3.5, 6.407, 6.286], [6.067, 8.458, 13.54], [6.832, 5.11, 6.576], [0.654, 3.058, 7.758], [5.507, 4.121, 6.445], [6.892, 10.344, 9.592], [0.921, 7.726, 10.686], [3.839, 5.544, 12.664], [6.113, 8.684, 7.719], [2.964, 2.23, 8.787], [4.37, 2.996, 9.236], [8.929, 7.246, 9.628], [4.323, 5.068, 5.829], [2.06, 6.634, 11.089], [2.886, 6.851, 12.441], [2.478, 2.966, 16.106], [5.189, 3.599, 7.953], [1.317, 2.071, 8.841], [5.562, 2.706, 5.573], [4.798, 3.228, 13.166], [8.28, 10.356, 7.302], [7.034, 0.945, 11.86], [6.818, 10.139, 7.986], [4.544, 0.043, 5.183], [1.092, 2.327, 11.951], [0.892, 3.219, 15.986], [4.665, 0.029, 11.101], [9.47, 8.986, 9.322], [5.759, 1.071, 5.736], [3.595, 9.379, 7.333], [5.978, 8.371, 11.904], [4.046, 3.964, 10.516], [9.48, 6.137, 6.956], [1.524, 0.855, 12.358], [8.721, 3.647, 7.307], [3.735, 7.748, 5.324], [1.537, 8.937, 9.72], [0.486, 8.895, 5.699], [0.818, 2.403, 10.334], [10.448, 6.72, 9.83], [1.92, 6.02, 6.504], [4.563, 8.34, 8.137], [7.651, 8.51, 13.859], [1.916, 9.595, 5.255], [2.231, 3.439, 12.34], [0.292, 7.362, 5.13], [4.637, 8.924, 11.188], [3.771, 3.947, 12.141], [8.717, 0.44, 5.831], [3.476, 9.358, 5.705], [0.119, 4.393, 5.548], [10.071, 3.192, 6.542], [9.457, 2.028, 14.055], [9.642, 1.796, 5.829], [0.574, 0.648, 8.33], [3.477, 8.397, 12.187], [0.307, 8.53, 11.953], [4.786, 2.597, 17.623], [8.234, 5.179, 7.444], [8.151, 7.525, 10.959], [5.866, 0.78, 7.332], [6.358, 5.651, 22.138], [6.311, 5.332, 19.968], [4.609, 6.765, 21.847], [6.375, 6.582, 18.353], [6.357, 4.278, 23.61], [4.499, 3.87, 19.407], [1.111, 2.988, 23.238], [4.768, 7.904, 17.999], [2.86, 4.279, 23.608], [6.417, 0.165, 19.822], [8.11, 8.238, 23.234], [2.982, 1.435, 17.462], [1.112, 9.493, 21.651], [4.528, 0.095, 18.022], [7.994, 3.893, 19.618], [0.311, 3.138, 17.538], [2.858, 5.651, 22.135], [2.859, 9.528, 23.61], [9.859, 0.405, 22.134], [9.859, 4.281, 23.61], [2.86, 1.838, 23.664], [6.36, 7.088, 23.662], [1.193, 9.458, 19.501], [1.111, 4.242, 21.654], [9.855, 6.793, 18.441], [8.216, 5.369, 18.284], [1.08, 8.036, 17.932], [6.382, 0.542, 16.143], [2.943, 0.163, 15.808], [8.108, 4.243, 21.655], [8.11, 2.987, 23.237], [9.881, 0.218, 20.003], [9.859, 1.839, 23.662], [2.858, 7.087, 23.66], [4.609, 1.516, 21.847], [9.859, 7.09, 23.662], [9.821, 2.879, 19.826], [9.395, 6.737, 16.364], [6.372, 8.092, 19.891], [8.108, 9.492, 21.65], [1.123, 0.527, 18.052], [3.114, 6.827, 16.316], [6.275, 2.816, 19.664], [2.876, 0.104, 20.03], [8.109, 6.767, 21.846], [2.826, 5.312, 19.98], [6.515, 5.723, 16.342], [6.373, 1.352, 18.04], [2.879, 8.139, 19.746], [8.058, 2.675, 17.807], [9.817, 1.465, 18.383], [6.359, 0.402, 22.137], [0.232, 8.924, 15.097], [2.681, 2.876, 19.111], [9.858, 9.531, 23.603], [1.11, 8.238, 23.234], [4.609, 9.489, 21.653], [1.111, 1.519, 21.847], [8.058, 9.274, 19.553], [1.047, 4.106, 19.471], [4.61, 4.24, 21.652], [6.36, 1.838, 23.663], [6.36, 9.529, 23.609], [4.61, 8.235, 23.236], [9.967, 5.454, 20.027], [8.109, 1.518, 21.846], [2.859, 0.402, 22.138], [2.877, 6.698, 18.355], [1.109, 6.768, 21.845], [4.612, 9.279, 19.604], [9.858, 5.653, 22.138], [4.61, 2.986, 23.236], [4.652, 9.284, 16.067], [4.554, 5.39, 15.379], [0.334, 4.564, 15.315], [8.845, 0.531, 13.916], [2.085, 7.17, 13.76], [5.251, 7.4, 14.432], [8.693, 9.139, 15.835], [1.812, 9.713, 13.768], [0.087, 1.956, 15.266], [6.319, 1.548, 13.984], [7.955, 7.96, 17.959], [0.973, 6.801, 15.622], [1.114, 5.567, 18.013], [8.38, 0.07, 17.9], [5.363, 9.893, 13.903], [4.519, 5.332, 18.027], [8.482, 4.642, 16.131], [8.193, 2.976, 14.501], [9.839, 8.248, 19.789], [8.656, 9.476, 11.861]]}, "notes_on_the_results": {"known_limit": "Where our DFT code holds a lanthanide's 4f shell in the core, it uses pslibrary's PAW files with an added f projector. That projector was set by agreement with VASP, so a repeat in VASP isn't wholly independent. "}, "run_times": ["melt and quench of 2 cells with the learned potential PET-MAD, 64 runs (164 atoms): 2,916 to 4,838 s each on 4 vCPUs (AMD EPYC, Intel Xeon).", "r²SCAN relaxation in our DFT code, 128 runs (164 atoms): 154 to 1,115 s each on 16 vCPUs (AMD EPYC, Intel Xeon).", "HSE06 single point in our DFT code, 4 runs (164 atoms): 474 to 1,267 s each on 16 vCPUs (AMD EPYC, Intel Xeon)."]}